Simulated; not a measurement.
{"formula": "Hg2GeSiAs4", "space_group": "I-4", "property": "quasiparticle band gap", "method": {"name": "G₀W₀ from HSE06, without phonons or spin–orbit coupling", "program": "dft"}, "notes": ["Spin–orbit coupling on Hg can narrow the gap by tenths of an eV or more where its p or d states form a band edge, above all a degenerate one.", "The DFT code gives the quasiparticle levels, and our own scripts extrapolate them in plane waves and k-points and interpolate them onto a denser mesh of k-points."], "caution": "Some of these results are doubtful; see the notes after them.", "structure": {"cell": {"a": 5.916, "c": 11.156}, "sites": [["Hg", "2a", 0, 0, 0], ["Hg", "2c", 0, 0.5, 0.25], ["Ge", "2b", 0, 0, 0.5], ["Si", "2d", 0, 0.5, 0.75], ["As", "8g", 0.2171, 0.2558, 0.6277]], "relaxed_in": "r²SCAN+rVV10", "starting_structure": "a calculated one from the Open Quantum Materials Database"}, "values": {"band_gap_eV": 0.11, "gap_type": "direct", "valence_top_at": "Γ", "conduction_bottom_at": "Γ", "least_direct_gap_eV": 0.11, "numerical_error_eV": 0.06, "quasiparticle_weight_at_valence_top": 0.75, "quasiparticle_weight_at_conduction_bottom": 0.76, "gap_between_the_same_states_in_HSE06_eV": 0.1, "gap_between_the_same_states_with_bare_exchange_eV": 4.4, "band_gap_with_spin_orbit_eV": null}, "ground_state": {"method": "r²SCAN+rVV10", "program": "dft", "energy_above_hull_meV_per_atom": 47, "band_gap_eV": 0.0, "band_gap_with_spin_orbit_eV": 0.0, "magnetic_order": "none"}, "notes_on_the_results": {"notes": ["Those differ slightly, which adds to the error of any difference between the runs, and can by itself fail a check.", "On 64 k-points, with the screening and the empty bands cut off at 100 eV, G₀W₀'s gap is an unconverged 0.22 eV. Extrapolating the mesh, from 32 and 64 points, changes that by +0.02 eV. Extrapolating the basis, by runs with harder PAW files and cutoffs of up to 260 eV on a coarser mesh, and by a remainder that is fitted to higher cutoffs in small cells, changes it by −0.14 eV. The numerical error is about ±0.06 eV, mostly from the basis.", "A gap as narrow as HSE06's screens too strongly, and one step of GW from it is unreliable.", "The gap with spin–orbit coupling isn't given. The coupling's effect is taken from r²SCAN's band edges, and without a hybrid the crystal has hardly any gap.", "The remaining notes are on the crystal's structure and ground state.", "The ground state's bands, in r²SCAN+rVV10, touch or overlap only slightly, and that functional can close a real gap."], "on_the_method": {"known_error": "We have no test from so narrow a gap in HSE06, and in our tests on six crystals whose gaps in r²SCAN are too narrow to start from, G₀W₀ from HSE06 without spin–orbit coupling was 0.1 to 0.5 eV wider than the measured gap."}}, "run_times": {"this_property": ["G₀W₀@HSE06 quasiparticle energies with their ground state, 2 runs (8 atoms, 502 bands, 100 eV screening cutoff): 34 s (32 k-points) and 63 s (4×4×4 k-mesh) on 16 vCPUs (AMD EPYC).", "G₀W₀@HSE06 quasiparticle energies with their ground state (8 atoms, 16 k-points, 502 bands, 100 eV screening cutoff): 59 s on 4 vCPUs (AMD EPYC).", "G₀W₀@HSE06 quasiparticle energies with their ground state (8 atoms, 4 k-points, 502 bands, 100 eV screening cutoff): 2.8 min on 4 vCPUs (AMD EPYC).", "G₀W₀@HSE06 quasiparticle energies with their ground state, 2 runs (8 atoms, 16 k-points): 6.8 min (536 bands, 105 eV screening cutoff) and 11 min (998 bands, 165 eV screening cutoff) on 16 vCPUs (AMD EPYC).", "G₀W₀@HSE06 quasiparticle energies with their ground state (8 atoms, 16 k-points, 1,917 bands, 260 eV screening cutoff): 25 min on 60 vCPUs (Intel Xeon).", "r²SCAN+rVV10 single point with band energies (8 atoms, 128 k-points, bands at 10 k-points): 11 s on 4 vCPUs (AMD EPYC).", "r²SCAN single point, 2 runs (8 atoms): 8 s (4×4×4 k-mesh) and 14 s (200 k-points) on 4 vCPUs (AMD EPYC).", "r²SCAN single point with band energies, 4 runs (8 atoms, 128 k-points): from 12 s (bands at 18 k-points) to 30 s (bands at 98 k-points) on 4 vCPUs (AMD EPYC), summing to 73 s.", "r²SCAN single point with band energies (8 atoms, 128 k-points, bands at 545 k-points): 30 s on 16 vCPUs (AMD EPYC).", "Together these used 31 vCPU-hours."]}}